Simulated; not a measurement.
{"formula": "Ni2RhS4", "space_group": "Imma", "property": "surface energy and work function", "of": {"face": "(0 0 1)", "terminations": ["Ni2S4, with Ni at 1.19 Å beneath it as cut", "Ni, with 2 S at 1.09 Å beneath it as cut"]}, "method": {"name": "r²SCAN on a slab", "program": "dft", "known_error": "In our r²SCAN tests on four faces of Fe and Ni, work functions were 0.25 to 1.0 eV too low, and Fe's mean surface energy matched measurement; other magnets' are untested."}, "notes": ["The slab was started in the crystal's magnetic order, and no other was tried at the face.", "The surface stress is rough: in our test on one face of a metal, it went from 0.8 to 1.9 N/m with the mesh and the thickness.", "The moments are sizes, for each element's outermost atoms, however deep those lie. Each is within a sphere whose radius is about 0.4 of its atom's shortest bond, so a change in that bond at the face changes the value by that alone.", "The cut breaks 8.8 Ni–S (2.18 to 2.28 Å) and 4.4 Rh–S (2.36 Å) bonds per nm², for the two new faces together.", "The slab's two sides differ, so its energy and stress are their means, and any pair of numbers is in the order of the terminations.", "The slab is bare and stoichiometric. A learned potential (PET-OMat) chose its cut and starting positions, from which r²SCAN relaxed it, with its middle held. A reconstruction may have been missed, and no other thickness was tried.", "The remaining notes are on the crystal's structure and ground state.", "Without a U, r²SCAN can turn an insulating sulfide or selenide with moments into a metal, as r²SCAN did GaV₄S₈ in our tests, though most such metals had no gap in HSE06 either."], "caution": "Some of these results are doubtful; see the notes after them.", "structure": {"cell": {"a": 6.721, "b": 6.784, "c": 9.537}, "sites": [["Ni", "4c", 0.25, 0.25, 0.25], ["Ni", "4e", 0, 0.25, 0.6252], ["Rh", "4a", 0, 0, 0], ["S", "8h", 0, 0.0159, 0.2471], ["S", "8i", 0.2404, 0.25, 0.0108]], "relaxed_in": "r²SCAN", "starting_structure": "a calculated one from the Materials Project", "slab": {"atoms": 84, "thickness_A": 14.3, "surface_cell": {"a": 9.55, "b": 9.55, "gamma": 90.5}}}, "values": {"mean_surface_energy_J_per_m2": 0.69, "work_function_eV": [5.69, 5.55], "mean_tensile_surface_stress_averaged_over_directions_N_per_m": 0.4, "outer_atoms_move_out_from_slab_middle_A": [{"S": 0.01, "Ni": -0.19}, {"Ni": -1.91}], "moment_within_spheres_of_topmost_atoms_μB": [{"Ni": 0.35}, {"Ni": 0.45}], "their_moment_within_spheres_in_the_crystal_μB": [{"Ni": 0.35}, {"Ni": 0.41}]}, "ground_state": {"method": "r²SCAN", "program": "dft", "energy_above_hull_meV_per_atom": 0, "magnetic_order": "ferrimagnetic", "kind_of_order_is_decided_in_this_method": false}, "notes_on_the_results": {"notes": ["Relaxing forms new Ni–S bonds of 2.23 Å in place of severed ones.", "It moves Ni atoms by up to 1.9 Å, so the values are of a face that has rearranged, and may no longer end as it was cut.", "The remaining notes are on the crystal's structure and ground state.", "DFT often gives a metal weak moments that the real one lacks, so this one's may not be real."]}, "run_times": {"this_property": ["The learned potential PET-OMat, first guess at the structure, which DFT may not use (14 atoms): 7 s on 4 vCPUs (AMD EPYC).", "The learned potential PET-OMat, screening and relaxations of candidate slabs, 3 runs (at most 96 atoms): from 78 s (1 face) to 8.6 min (12 faces) on 16 vCPUs (AMD EPYC), summing to 13 min.", "r²SCAN relaxation in a fixed cell, 5 runs (spin-polarised, cell with vacuum): from 2.2 min (84 atoms, 16 k-points, 5 steps) to 19 min (56 atoms, 24 k-points, 13 steps) on 16 vCPUs, summing to 40 min.", "r²SCAN single point, 10 runs (spin-polarised): from 78 s (14 atoms, 972 k-points) to 6.4 min (84 atoms, 36 k-points, cell with vacuum) on 16 vCPUs, summing to 39 min.", "Together these used 25 vCPU-hours.", "These runs were for 5 cuts of its faces together."]}}